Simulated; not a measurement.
{"formula": "La4NbN5", "space_group": "I4", "property": "band gap", "method": {"name": "HSE06, without phonons or spin–orbit coupling", "program": "dft", "known_error": "In our tests HSE06 closed several narrow gaps, of up to 0.3 eV, and an optical one of 0.75 eV. A zero can also be false where the real crystal has a lower symmetry."}, "notes": ["The calculation keeps the crystal's symmetry, so it could miss a gap that needs orbitals or charges to order, or atoms to pair."], "values": {"band_gap_eV": 0.0}, "structure": {"cell": {"a": 7.963, "c": 5.322}, "sites": [["La", "8c", 0.1089, 0.3046, 0], ["Nb", "2a", 0, 0, 0.4411], ["N", "2a", 0, 0, 0.0857], ["N", "8c", 0.0879, 0.258, 0.4948]], "relaxed_in": "r²SCAN", "starting_structure": "a calculated one from the Alexandria database"}, "ground_state": {"method": "r²SCAN", "program": "dft", "energy_above_hull_meV_per_atom": 38, "band_gap_eV": 0.0, "magnetic_order": "none"}, "run_times": {"this_property": ["HSE06 single point with band energies (10 atoms, 5×5×5 k-mesh, bands at 7 k-points): 28 s on 16 vCPUs (AMD EPYC).", "HSE06 single point (10 atoms, 5×5×5 k-mesh): 20 s on 16 vCPUs (AMD EPYC).", "Together these used 13 vCPU-minutes."]}}